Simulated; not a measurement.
{"formula": "HfFe2P2", "space_group": "P-3m1", "property": "altermagnetism and spin splitting", "method": {"name": "r²SCAN", "program": "dft", "known_error": "Its classing of a given order agreed with a second analysis for all 137 antiferromagnets in our tests, so it is as sure as the calculated order and structure."}, "notes": ["The values leave out spin–orbit coupling.", "The remaining notes are on the crystal's structure and ground state.", "r²SCAN puts the magnetic metals Cr, Fe and Co too low in energy beside many of their compounds, so one that has been made can seem unstable, most of all where that element is among its competing phases.", "r²SCAN can give a metal moments that are too large, or that the real one lacks, and can choose the wrong order."], "caution": "The crystal's structure or ground state is in some doubt; see the notes after the results.", "structure": {"cell": {"a": 3.748, "c": 5.943}, "sites": [["Hf", "1a", 0, 0, 0], ["Fe", "2d", "1/3", "2/3", 0.3519], ["P", "2d", "1/3", "2/3", 0.7348]], "relaxed_in": "r²SCAN", "starting_structure": "a calculated one from the Alexandria database"}, "values": {"is_altermagnet": false, "largest_spin_moment_within_a_sphere_μB": 1.93}, "ground_state": {"method": "r²SCAN", "program": "dft", "energy_above_hull_meV_per_atom": 58, "magnetic_order": "antiferromagnetic"}, "notes_on_the_results": {"notes": ["In the calculated order, spins are opposed in 2/3 of the Fe–Fe pairs at 2.79 Å and in 2/3 at 3.75 Å. The real crystal's pattern can be another.", "It isn't an altermagnet, since a translation takes one spin's atoms to the other's, which makes the two spins' bands the same at every k-point. None of the orders that were searched is one.", "The remaining notes are on the crystal's structure and ground state.", "In its magnetic order, a distortion strains the crystal by up to 0.5%, which is averaged out in the structure that is given."]}}